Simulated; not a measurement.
{"formula": "BaZn5", "space_group": "Cmcm", "property": "surface energy and work function", "of": {"face": "(0 0 1)", "termination": "half a plane of Zn, with BaZn3 at 1.32 Å beneath it as cut"}, "method": {"name": "r²SCAN on a slab", "program": "dft", "known_error": "In our r²SCAN tests, work functions were 0.2 eV too low on average and up to 0.7 (37 faces of 16 crystals), and five elements' mean surface energies within 21% of measurement; compounds' are untested."}, "notes": ["The surface stress is rough: in our test on one face of a metal, it went from 0.8 to 1.9 N/m with the mesh and the thickness.", "The cut leaves half of one plane on each side, and a face that ends in a whole plane can have very different values.", "The cut breaks 24.6 Zn–Zn (2.56 to 2.95 Å), 22.4 Ba–Zn (3.38 to 3.77 Å) and 2.2 Ba–Ba (3.79 Å) bonds per nm², for the two new faces together.", "The slab is bare and stoichiometric. A learned potential (PET-OMat) chose its cut and starting positions, from which r²SCAN relaxed it. A reconstruction may have been missed, and no other thickness was tried."], "structure": {"cell": {"a": 10.789, "b": 8.289, "c": 5.27}, "sites": [["Ba", "4c", 0, 0.1646, 0.25], ["Zn", "4c", 0, 0.58, 0.25], ["Zn", "8e", 0.2978, 0, 0], ["Zn", "8g", 0.1942, 0.7716, 0.25]], "relaxed_in": "r²SCAN", "starting_structure": "a calculated one from the Materials Project", "slab": {"atoms": 24, "thickness_A": 10.5, "surface_cell": {"a": 6.8, "b": 6.8, "gamma": 104.9}}}, "values": {"surface_energy_J_per_m2": 0.96, "work_function_eV": 3.31, "tensile_surface_stress_averaged_over_directions_N_per_m": 0.4, "outer_atoms_move_out_from_slab_middle_A": {"Zn": -0.29}}, "ground_state": {"method": "r²SCAN", "program": "dft", "energy_above_hull_meV_per_atom": 0, "magnetic_order": "none"}, "notes_on_the_results": {"notes": ["Another cut of this face gives 0.98 J/m², as the mean of its two sides."]}, "run_times": {"this_property": ["The learned potential PET-OMat, first guess at the structure, which DFT may not use (12 atoms): 8 s on 4 vCPUs (AMD EPYC).", "The learned potential PET-OMat, screening and relaxations of candidate slabs, 3 runs (at most 112 atoms): from 58 s (1 face) to 5.8 min (14 faces) on 16 vCPUs (AMD EPYC), summing to 8.1 min.", "r²SCAN relaxation in a fixed cell, 5 runs (cell with vacuum): from 25 s (24 atoms, 35 k-points, 4 steps) to 2.3 min (48 atoms, 24 k-points, 5 steps) on 16 vCPUs (AMD EPYC), summing to 5.4 min.", "r²SCAN single point, 9 runs: from 19 s (12 atoms, 832 k-points) to 2.2 min (48 atoms, 48 k-points, cell with vacuum) on 16 vCPUs (AMD EPYC), summing to 7.5 min.", "Together these used 5.6 vCPU-hours.", "These runs were for 5 cuts of its faces together."]}}